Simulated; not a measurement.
{"formula": "BaNd2Ti3O10", "space_group": "P2_1/m", "property": "the electronic and static permittivities, Born charges and optical vibrations at Γ", "method": {"name": "the dielectric response, starting from the crystal as relaxed in HSE06+D3", "program": "our DFT code", "run_in": "HSE06+D3", "as_run": ["Our DFT code calculated the response to a field and the vibrations at Γ by perturbation theory in HSE06+D3, for the relaxed crystal. The force constants come from a coarser k-mesh than usual, and are corrected by the change that r²SCAN shows between the two."], "by_quantity": ["birefringence: HSE06+D3, of the electrons alone, at long wavelengths; in size", "refractive index: HSE06+D3, of the electrons alone, at long wavelengths"], "in_general": "Perturbation theory gives the electronic permittivity and, except in most magnets, the Born charges. Where it can't take the ground state's functional, another stands in. Harmonic vibrations give the ions' part. Against measurements, r²SCAN's electronic permittivity was typically 5% off (HSE06's 2%), at worst 31% high or 66% low, and the top frequency 3%. Across 120 crystals, r²SCAN's static permittivity was typically 4% off below 20, and 21% above. Our DFT code gives the electrons' response and force constants. A repeat uses VASP. Our own scripts take slopes where runs give only forces or Berry phases, impose symmetry and sum rules, find the modes, and apply Gonze and Lee's formulas.", "caveats": ["Our PAW files hold the 4f electrons of Nd in the core, as those of a trivalent ion, so its 4f moments and levels are left out unless a method treats that shell by name."]}, "notes": ["Our DFT code calculated the response to a field and the vibrations at Γ by perturbation theory in HSE06+D3, for the relaxed crystal. The force constants come from a coarser k-mesh than usual, and are corrected by the change that r²SCAN shows between the two."], "structure": {"cell": {"a": 7.616, "b": 7.542, "c": 14.259, "beta": 97.55}, "sites": [["Ba", "2e", 0.1354, 0.25, 0.5161], ["Ba", "2e", 0.6313, 0.25, 0.5457], ["Nd", "2e", 0.2252, 0.25, 0.8491], ["Nd", "2e", 0.2909, 0.25, 0.1494], ["Nd", "2e", 0.7068, 0.25, 0.8461], ["Nd", "2e", 0.7996, 0.25, 0.1483], ["Ti", "2a", 0, 0, 0], ["Ti", "2b", 0.5, 0, 0], ["Ti", "4f", 0.0709, 0.5009, 0.2916], ["Ti", "4f", 0.4229, 0.5038, 0.7057], ["O", "2e", 0.08, 0.25, 0.286], ["O", "2e", 0.4178, 0.25, 0.723], ["O", "2e", 0.5612, 0.25, 0.2534], ["O", "2e", 0.5576, 0.25, 1.021], ["O", "2e", 0.9342, 0.25, 0.9806], ["O", "2e", 0.9454, 0.25, 0.7533], ["O", "4f", 0.0449, 0.0426, 0.1321], ["O", "4f", 0.0906, 0.5413, 0.4125], ["O", "4f", 0.1857, 0.5068, 0.7445], ["O", "4f", 0.2477, 0.0585, 0.992], ["O", "4f", 0.3185, 0.5108, 0.27], ["O", "4f", 0.3859, -0.0014, 0.5832], ["O", "4f", 0.4839, 0.468, 0.868]], "relaxed_in": "HSE06+D3", "starting_structure": "a calculated one from the Materials Project"}, "values": {"electronic_permittivity": 4.53, "static_permittivity": 46.1, "refractive_index": 2.128, "birefringence": 0.051, "lowest_optical_vibration_at_Γ_in_cm⁻¹": 34, "highest_vibration_at_Γ_without_the_longitudinal_shift_in_cm⁻¹": 917, "highest_vibration_at_Γ_with_the_longitudinal_shift_in_cm⁻¹": 920}, "notes_on_the_results": {"notes": ["Electronic permittivity ε∞, with the ions held: 4.63 along b, and from 4.41 to 4.54 in the plane of a and c, with a mean of 4.53. Well below the gap and above the vibrations, the mean gives a refractive index of 2.128, and the birefringence is 0.051.", "Born charges in e, as means over directions, with their range over an element's sites: Ba +2.97, Nd +3.88 to +3.96, Ti +5.27 to +5.84, O −2.90 to −2.42.", "Static permittivity, with the ions free and the cell held: 50.3 along b, and from 27.5 to 60.6 in the plane of a and c, with a mean of 46.1. Of the 41.6 that the ions add to the mean, 5.45 comes from the vibration at 154 cm⁻¹ (kinetic energy 50% Ti, 36% O and 10% Nd), 3.49 from that at 128 cm⁻¹ (52% Ti, 20% Ba, 14% O and 13% Nd) and 3.41 from that at 125 cm⁻¹ (72% Ti, 16% Nd and 10% O). The lowest vibration that adds 0.1 or more is at 52 cm⁻¹ (74% Ba, 12% Nd and 11% O), and adds 1.90. The polar vibrations' mean frequency, weighted by what each adds and taken over inverse squares, is 118 cm⁻¹.", "Optical vibrations at Γ, without the longitudinal shift, run from 34 to 917 cm⁻¹, and number 189. The lowest one's kinetic energy is 59% Nd and 31% O, and the highest one's 74% O and 26% Ti. With the field that a long polar wave brings, the highest frequency in any direction is 920 cm⁻¹."]}, "run_times": {"this_calculation": ["Our DFT code, HSE06+D3 DFPT Γ-point phonons with their ground state (64 atoms, 9 k-points): 6.2 h on 32 vCPUs (AMD EPYC).", "Our DFT code, r²SCAN DFPT Γ-point phonons with their ground state, 2 runs (64 atoms): 2.9 h (9 k-points) and 4.5 h (24 k-points) on 16 vCPUs.", "Our DFT code, HSE06 single point (64 atoms, 9 k-points): 6.6 min on 16 vCPUs (AMD EPYC).", "Our DFT code, HSE06 DFPT permittivity and Born charges with their ground state (64 atoms, 9 k-points): 39 min on 32 vCPUs (Intel Xeon).", "Together these used 340 vCPU-hours."]}}